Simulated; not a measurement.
{"material": "CuAu(101) on MoC(10−11) (tungsten carbide structure)", "family": "metal films on conducting carbides and nitrides", "design": {"metal": "CuAu(101)", "substrate": "MoC(10-11)"}, "interface": "CuAu(101) on MoC(10−11) (tungsten carbide structure)", "metal_structure": "L1₀", "model": "A clean film on a clean face, at 0 K. It is strained to a common cell with at least six of its atoms to a layer, and never to a smaller one or a multiple of that, even where the two lattices match, so it usually meets the face at many different sites. The work of adhesion is the work to part them, or twice the metal's surface energy if that is less. The contact angle follows from it by the Young–Dupré equation.", "method": "r²SCAN+rVV10 with PAW at 450 eV, in the DFT code. The learned potential PET-MAD searched for the face's reconstruction and the film's placing, and DFT relaxed the lowest that it found, with the ceramic's lower half held and the film's outer layers rigid. There is no dipole correction. Each material's crystal and surface energy, and an insulator's band edges, were calculated once beforehand, and aren't among this design's timed runs.", "check_against_measurements": {"summary": "The work of adhesion was compared with published wetting, mostly read at second hand (Samsonov 1980, Xiao 1996, Nicholas 1998, Frage 2002, and others). Nearly all is of liquid drops, whose works were divided by 0.78, the median ratio of the liquids' measured tensions to the calculated surface energies. Only six pairs on these crystals were scored, too few for a verdict. Changes between Ag, Cu, Co and Ni on TiN were 0.89 J/m² off, against 1.68 for predicting none. The one change of substrate was 2.7 J/m² off, against a single doubtful angle for Co on ZrN, so the least change is supported only for a change of metal. On TiN and TiC, Ag, Cu, Co and Sn came out 0.5 to 1.2 J/m² too high. Pairs that reacted in the laboratory or were disputed were left out, though some are allowed here, such as Co on TiC. The angle was not scored, and the height is unchecked. Those six are all on the rock salt structure. Two that were found later, Cu on Mo₂C and Ag on Ti₂SnC, were missed by 0.1 and 0.2 J/m². The second was calculated to wet fully, so its value is just twice silver's surface energy. The other structures are unchecked, as are films of Sb, Bi and compounds.", "properties": {"work of adhesion": {"bar": "missed, with an error in a change of 1.30 J/m² where at most 0.45 was allowed, on 4 independent changes where 8 were needed", "least_change_taken_as_resolved": "1.5 J/m²"}}}, "warnings": ["The film is perfectly ordered, and none of its elements is let gather at a face. Its contact angle is only formal."], "work_of_adhesion_J_per_m2": 2.81, "work_to_part_J_per_m2": 2.95, "work_to_part_before_sides_relax_J_per_m2": 3.36, "work_to_part_by_PET_MAD_J_per_m2": 2.14, "given_back_as_sides_relax_J_per_m2": {"film": 0.31, "ceramic": 0.1}, "contact_angle_degrees": 0, "metal_surface_energy_J_per_m2": 1.41, "ceramic_surface_energy_mean_of_both_faces_J_per_m2": 3.87, "first_layer_above_highest_ceramic_atom_angstrom": 2.2, "first_layer_to_nearest_ceramic_atom": {"Au–C": {"least_angstrom": 2.41, "mean_angstrom": 2.96, "film_atoms": 6, "film_atoms_near_the_least": 2, "near_means_within_angstrom": 0.35}, "Au–Mo": {"least_angstrom": 2.66, "mean_angstrom": 2.78, "film_atoms": 6, "film_atoms_near_the_least": 6, "near_means_within_angstrom": 0.35}, "Cu–C": {"least_angstrom": 2.04, "mean_angstrom": 2.72, "film_atoms": 6, "film_atoms_near_the_least": 2, "near_means_within_angstrom": 0.35}, "Cu–Mo": {"least_angstrom": 2.6, "mean_angstrom": 2.66, "film_atoms": 6, "film_atoms_near_the_least": 6, "near_means_within_angstrom": 0.35}}, "in_the_top_angstrom_of_a_cell_of_the_bare_face": "1 Mo and 1 C", "area_angstrom2": 76.8, "film_principal_strains": [0.0359, -0.0426], "angle_as_laid_between_film_shortest_in_plane_bond_and_face_shortest_repeat_degrees": 13.3, "k_mesh": [5, 2, 1], "crystals": ["MoC is indexed in P-6m2, with a = 2.906 Å, c = 2.815 Å, as DFT relaxed it. It started from the Materials Project's entry mp-2305, which PET-MAD relaxed first.", "CuAu is indexed in P4/mmm, with a = 2.845 Å, c = 3.533 Å, as DFT relaxed it. It started from the Crystallography Open Database's entry 9004223, which PET-MAD relaxed first."], "structure_relaxed_by_PET_MAD": {"cell_angstrom": [[-5.089, 2.712, 0.0], [-7.963, -10.848, 0.0], [0.0, 0.0, 27.798]], "elements": ["C", "C", "C", "C", "C", "C", "C", "Mo", "Mo", "Mo", "Mo", "Mo", "Mo", "Mo", "C", "C", "C", "C", "C", "C", "C", "Mo", "Mo", "Mo", "Mo", "Mo", "Mo", "Mo", "C", "C", "C", "C", "C", "C", "C", "Mo", "Mo", "Mo", "Mo", "Mo", "Mo", "Mo", "C", "C", "C", "C", "C", "C", "C", "Mo", "Mo", "Mo", "Mo", "Mo", "Mo", "Mo", "C", "C", "C", "C", "C", "C", "C", "Mo", "Mo", "Mo", "Mo", "Mo", "Mo", "Mo", "Cu", "Cu", "Cu", "Cu", "Cu", "Cu", "Au", "Au", "Au", "Au", "Au", "Au", "Cu", "Cu", "Cu", "Cu", "Cu", "Cu", "Au", "Au", "Au", "Au", "Au", "Au", "Cu", "Cu", "Cu", "Cu", "Cu", "Cu", "Au", "Au", "Au", "Au", "Au", "Au", "Cu", "Cu", "Cu", "Cu", "Cu", "Cu", "Au", "Au", "Au", "Au", "Au", "Au"], "positions_angstrom": [[-12.048, -7.75, 5.5], [-9.046, -5.038, 5.5], [-8.002, -7.75, 5.5], [-6.044, -2.326, 5.5], [-5.0, -5.038, 5.5], [-3.042, 0.386, 5.5], [-1.998, -2.326, 5.5], [-9.88, -6.916, 5.746], [-6.878, -4.204, 5.746], [-5.834, -6.916, 5.746], [-3.876, -1.492, 5.746], [-7.922, -1.492, 5.746], [-8.837, -9.628, 5.746], [-4.92, 1.22, 5.746], [-10.874, -5.742, 7.317], [-7.872, -3.03, 7.317], [-6.828, -5.742, 7.317], [-4.869, -0.317, 7.317], [-3.826, -3.03, 7.317], [-9.83, -8.454, 7.317], [-0.824, -0.317, 7.317], [-11.874, -7.683, 7.6], [-8.872, -4.971, 7.6], [-7.828, -7.683, 7.6], [-5.87, -2.259, 7.6], [-4.826, -4.971, 7.6], [-2.868, 0.453, 7.6], [-1.824, -2.259, 7.6], [-7.77, -9.217, 9.179], [-9.857, -3.793, 9.179], [-8.813, -6.505, 9.179], [-6.855, -1.081, 9.179], [-5.811, -3.793, 9.179], [-3.852, 1.631, 9.179], [-2.809, -1.081, 9.179], [-10.821, -5.72, 9.484], [-7.819, -3.007, 9.491], [-6.777, -5.717, 9.488], [-4.813, -0.297, 9.498], [-3.772, -3.007, 9.498], [-9.774, -8.433, 9.49], [-0.768, -0.3, 9.494], [-10.738, -7.248, 11.071], [-7.75, -4.53, 11.069], [-6.702, -7.247, 11.054], [-4.737, -1.828, 11.079], [-3.701, -4.536, 11.07], [-1.724, 0.875, 11.072], [-5.771, 0.892, 11.082], [-7.673, -9.186, 11.375], [-9.781, -3.758, 11.372], [-8.734, -6.459, 11.374], [-6.768, -1.049, 11.389], [-5.734, -3.759, 11.387], [-3.746, 1.663, 11.391], [-2.71, -1.055, 11.403], [-12.659, -8.002, 12.9], [-9.73, -5.264, 12.904], [-8.673, -8.009, 12.861], [-6.698, -2.57, 12.872], [-5.656, -5.303, 12.914], [-3.668, 0.126, 12.9], [-2.635, -2.574, 12.943], [-10.658, -7.229, 13.23], [-7.701, -4.458, 13.242], [-6.71, -7.18, 13.205], [-4.707, -1.815, 13.243], [-3.639, -4.512, 13.227], [-1.6, 0.903, 13.224], [-5.669, 0.86, 13.246], [-12.06, -2.551, 15.626], [-9.899, -3.635, 14.848], [-11.611, -7.822, 15.622], [-13.617, -11.812, 15.581], [-14.385, -6.157, 15.617], [-15.729, -10.69, 14.996], [-7.681, -2.644, 15.703], [-10.053, -0.882, 15.564], [-11.959, -5.268, 15.757], [-14.01, -8.839, 15.662], [-9.326, -6.225, 15.537], [-16.582, -7.743, 15.304], [-11.507, -0.6, 17.877], [-9.072, -1.896, 17.858], [-10.751, -6.05, 17.895], [-12.71, -10.041, 17.72], [-13.446, -4.596, 17.837], [-15.246, -8.647, 17.9], [-8.619, -4.612, 17.799], [-11.167, -3.367, 17.868], [-13.04, -7.283, 17.835], [-14.899, -11.374, 17.778], [-15.628, -6.03, 17.895], [-17.386, -9.998, 17.775], [-12.65, -2.899, 20.082], [-10.105, -4.255, 20.082], [-11.911, -8.323, 20.082], [-13.717, -12.392, 20.082], [-14.456, -6.967, 20.082], [-16.262, -11.035, 20.082], [-7.93, -2.899, 20.082], [-10.474, -1.543, 20.082], [-12.28, -5.611, 20.082], [-14.086, -9.679, 20.082], [-9.736, -6.967, 20.082], [-16.631, -8.323, 20.082], [-11.939, -1.299, 22.298], [-9.394, -2.655, 22.298], [-11.2, -6.723, 22.298], [-13.006, -10.791, 22.298], [-13.745, -5.367, 22.298], [-15.551, -9.435, 22.298], [-9.025, -5.367, 22.298], [-11.57, -4.011, 22.298], [-13.376, -8.079, 22.298], [-15.182, -12.147, 22.298], [-15.92, -6.723, 22.298], [-17.726, -10.791, 22.298]]}, "structure_relaxed_by_DFT": {"cell_angstrom": [[-5.089, 2.712, 0.0], [-7.963, -10.848, 0.0], [0.0, 0.0, 27.798]], "elements": ["C", "C", "C", "C", "C", "C", "C", "Mo", "Mo", "Mo", "Mo", "Mo", "Mo", "Mo", "C", "C", "C", "C", "C", "C", "C", "Mo", "Mo", "Mo", "Mo", "Mo", "Mo", "Mo", "C", "C", "C", "C", "C", "C", "C", "Mo", "Mo", "Mo", "Mo", "Mo", "Mo", "Mo", "C", "C", "C", "C", "C", "C", "C", "Mo", "Mo", "Mo", "Mo", "Mo", "Mo", "Mo", "C", "C", "C", "C", "C", "C", "C", "Mo", "Mo", "Mo", "Mo", "Mo", "Mo", "Mo", "Cu", "Cu", "Cu", "Cu", "Cu", "Cu", "Au", "Au", "Au", "Au", "Au", "Au", "Cu", "Cu", "Cu", "Cu", "Cu", "Cu", "Au", "Au", "Au", "Au", "Au", "Au", "Cu", "Cu", "Cu", "Cu", "Cu", "Cu", "Au", "Au", "Au", "Au", "Au", "Au", "Cu", "Cu", "Cu", "Cu", "Cu", "Cu", "Au", "Au", "Au", "Au", "Au", "Au"], "positions_angstrom": [[-12.048, -7.75, 5.5], [-9.046, -5.038, 5.5], [-8.002, -7.75, 5.5], [-6.044, -2.326, 5.5], [-5.0, -5.038, 5.5], [-3.042, 0.386, 5.5], [-1.998, -2.326, 5.5], [-9.88, -6.916, 5.746], [-6.878, -4.204, 5.746], [-5.834, -6.916, 5.746], [-3.876, -1.492, 5.746], [-7.922, -1.492, 5.746], [-8.837, -9.628, 5.746], [-4.92, 1.22, 5.746], [-10.874, -5.742, 7.317], [-7.872, -3.03, 7.317], [-6.828, -5.742, 7.317], [-4.869, -0.317, 7.317], [-3.826, -3.03, 7.317], [-9.83, -8.454, 7.317], [-0.824, -0.317, 7.317], [-11.874, -7.683, 7.6], [-8.872, -4.971, 7.6], [-7.828, -7.683, 7.6], [-5.87, -2.259, 7.6], [-4.826, -4.971, 7.6], [-2.868, 0.453, 7.6], [-1.824, -2.259, 7.6], [-7.77, -9.217, 9.179], [-9.857, -3.793, 9.179], [-8.813, -6.505, 9.179], [-6.855, -1.081, 9.179], [-5.811, -3.793, 9.179], [-3.852, 1.631, 9.179], [-2.809, -1.081, 9.179], [-10.822, -5.722, 9.487], [-7.823, -3.01, 9.49], [-6.78, -5.721, 9.488], [-4.815, -0.299, 9.493], [-3.776, -3.009, 9.492], [-9.774, -8.435, 9.488], [-0.768, -0.303, 9.492], [-10.758, -7.26, 11.067], [-7.775, -4.545, 11.077], [-6.727, -7.257, 11.06], [-4.764, -1.833, 11.081], [-3.725, -4.542, 11.067], [-1.742, 0.868, 11.074], [-5.789, 0.881, 11.081], [-7.696, -9.203, 11.363], [-9.812, -3.764, 11.364], [-8.759, -6.475, 11.365], [-6.798, -1.053, 11.366], [-5.763, -3.768, 11.374], [-3.77, 1.646, 11.372], [-2.737, -1.069, 11.382], [-12.69, -8.028, 12.873], [-9.773, -5.292, 12.892], [-8.72, -8.044, 12.852], [-6.753, -2.586, 12.838], [-5.704, -5.321, 12.922], [-3.695, 0.112, 12.888], [-2.678, -2.583, 12.936], [-10.683, -7.238, 13.212], [-7.752, -4.464, 13.221], [-6.722, -7.193, 13.188], [-4.735, -1.815, 13.212], [-3.669, -4.509, 13.192], [-1.633, 0.866, 13.194], [-5.701, 0.848, 13.212], [-12.042, -2.502, 15.591], [-9.94, -3.531, 14.868], [-11.62, -7.754, 15.579], [-13.611, -11.732, 15.516], [-14.417, -5.992, 15.443], [-15.731, -10.628, 14.978], [-7.663, -2.603, 15.634], [-10.058, -0.808, 15.514], [-11.98, -5.228, 15.737], [-14.015, -8.753, 15.591], [-9.312, -6.076, 15.383], [-16.584, -7.66, 15.26], [-11.481, -0.537, 17.812], [-9.095, -1.836, 17.77], [-10.706, -6.022, 17.806], [-12.741, -9.977, 17.642], [-13.5, -4.502, 17.73], [-15.211, -8.601, 17.832], [-8.602, -4.529, 17.677], [-11.176, -3.35, 17.8], [-13.039, -7.202, 17.731], [-14.908, -11.35, 17.7], [-15.632, -6.008, 17.781], [-17.366, -9.923, 17.662], [-12.678, -2.93, 19.965], [-10.134, -4.286, 19.965], [-11.94, -8.355, 19.965], [-13.746, -12.423, 19.965], [-14.484, -6.999, 19.965], [-16.29, -11.067, 19.965], [-7.958, -2.93, 19.965], [-10.503, -1.574, 19.965], [-12.309, -5.642, 19.965], [-14.115, -9.711, 19.965], [-9.764, -6.999, 19.965], [-16.66, -8.355, 19.965], [-11.968, -1.33, 22.181], [-9.423, -2.686, 22.181], [-11.229, -6.754, 22.181], [-13.035, -10.822, 22.181], [-13.774, -5.398, 22.181], [-15.58, -9.466, 22.181], [-9.054, -5.398, 22.181], [-11.598, -4.042, 22.181], [-13.404, -8.11, 22.181], [-15.21, -12.178, 22.181], [-15.949, -6.754, 22.181], [-17.755, -10.822, 22.181]]}, "work_of_adhesion_is_capped": "The calculated work to part is larger than the metal's own work of cohesion, so the work of adhesion is the latter. The work to part is the interface's, and a margin of under about 0.1 J/m² doesn't settle which would break first.", "run_times": ["search of a film's placings with PET-MAD (118 atoms): 128 s on 16 vCPUs (AMD EPYC).", "r²SCAN+rVV10 relaxation of a slab, 5 runs (48 to 118 atoms): 61 to 1,192 s each on 16 vCPUs (AMD EPYC, Intel Xeon)."]}